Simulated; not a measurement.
{"formula": "Cs2PuO2Br4", "space_group": "C2/m", "property": "relaxed structure and formation energy", "method": {"name": "r²SCAN+rVV10", "program": "dft", "known_error": "On compounds of Pa to Cm in our tests, with or without rVV10, it missed over 50 measured formation enthalpies by 0.07 to 0.08 eV per atom and 147 volumes by 2.2% on average."}, "notes": ["A learned potential took the relaxation's first steps, and DFT finished it. No distortion of lower symmetry was looked for, except any that an order of spins or orbitals brings, so the crystal may be unstable against one.", "The values with spin–orbit coupling rest on a further run, with no atom moved and the spins started along c. All the others leave it out. With Pa to Cm we haven't tested the coupling's effect on the formation energy against measurement, and it can differ much between functionals and between programs.", "The hull is built from a list of measured and predicted phases of these elements, in the same method. Most of those were relaxed by a learned potential and then loosely by DFT, which in a few left the potential's cell as it was.", "In our tests the cohesive energies of Th to Cm missed by up to 1 eV per atom.", "The density takes Pu's mass number as 244.", "A partly filled 5f shell has several states in r²SCAN, and a calculation can end in one that is up to 0.1 eV per atom above the lowest, with another gap and another ranking of the magnetic orders.", "The moments on plutonium are the spins alone, without the orbital moment, which opposes the spin and is usually as large or larger. The real moments on plutonium, and their order, may be quite different, or they may vanish.", "Plutonium has no stable isotope, so this crystal is radioactive.", "r²SCAN+rVV10 can choose the wrong magnetic order, or give one to a crystal that really has none."], "caution": "Some of these results are doubtful; see the notes after them.", "structure": {"cell": {"a": 12.137, "b": 8.003, "c": 6.033, "beta": 101.19}, "sites": [["Cs", "4i", 0.3352, 0, 0.6805], ["Pu", "2a", 0, 0, 0], ["O", "4i", 0.1125, 0, 0.2288], ["Br", "8j", 0.103, 0.2548, 0.7906]], "relaxed_in": "r²SCAN+rVV10", "before_relaxation": {"source": "a calculated one, made by putting other elements into a structure from the Materials Project or the Crystallography Open Database and relaxing it with the learned potential PET-OMat", "space_group": "C2/m", "cell": {"a": 12.845, "b": 8.182, "c": 6.208, "beta": 96.71}, "sites": [["Cs", "4i", 0.3406, 0, 0.6993], ["Pu", "2a", 0, 0, 0], ["O", "4i", 0.1032, 0, 0.2168], ["Br", "8j", 0.104, 0.2502, 0.7914]]}}, "values": {"formation_energy_eV_per_atom": -2.087, "energy_above_hull_meV_per_atom": 70, "cohesive_energy_eV_per_atom": 3.96, "band_gap_eV": 0.92, "gap_is_direct": false, "least_direct_gap_eV": 1.07, "density_g_per_cm3": 4.98, "volume_Å3_per_atom": 31.94, "magnetic_order": "ferromagnetic", "kind_of_order_is_decided_in_this_method": false, "net_moment_μB_per_formula_unit": 2.0, "formation_energy_with_spin_orbit_eV_per_atom": -2.116, "band_gap_with_spin_orbit_eV": 0.87, "dimensions_of_bonding": 3, "is_polar": false, "nearest_neighbours_Å": {"Pu–O": 1.74, "Pu–Br": 2.82, "Cs–O": 3.45}, "neighbours": {"Cs": "3 O (1 at 3.45 and 2 at 4.07 Å) and 8 Br at 3.64 to 3.74 Å [1 more O at 4.66 Å]", "Pu": "2 O at 1.74 Å (180° apart) and 4 Br at 2.82 Å [PuO₂Br₄ octahedron, uneven bonds]", "O": "1 Pu at 1.74 Å and 3 Cs (1 at 3.45 and 2 at 4.07 Å)", "Br": "1 Pu at 2.82 Å and 4 Cs at 3.64 to 3.74 Å"}, "lowest_mixture_of_other_formulas": [{"formula": "CsBr3", "space_group": "Pnma", "share_of_atoms": 0.444, "formation_energy_eV_per_atom": -1.102, "structure_is_from": "the Materials Project"}, {"formula": "PuO2", "space_group": "Fm-3m", "share_of_atoms": 0.333, "formation_energy_eV_per_atom": -3.627, "structure_is_from": "the Materials Project"}, {"formula": "CsBr", "space_group": "Pm-3m", "share_of_atoms": 0.222, "formation_energy_eV_per_atom": -2.06, "structure_is_from": "the Materials Project"}], "energy_above_that_mixture_meV_per_atom": 70}, "notes_on_the_results": {"notes": ["Another state ties with parallel spins, which are shown by convention.", "The lowest orders that were compared lie within 1 meV per magnetic atom of each other, so in this method the crystal would order only below about 10 K, if at all, unless other pairs of spins couple more strongly.", "The formation energy is relative to bcc Cs, distorted δ-Pu (not its usual form, antiferromagnetic in r²SCAN+rVV10, unlike the real metal), O₂ molecules and solid Br₂.", "Another structure of this formula, one built by analogy with a form of Cs₂UO₂Br₄, in space group P2_1/c, lies 5 meV per atom below the crystal, which counts as a tie, and its volume is about 2% larger.", "The magnetic order is undecided, since the lowest states are too close to rank with confidence.", "The gap depends on the order: in r²SCAN+rVV10 and on the same k-points, another state, with opposed spins and no net moment, has a gap that is 0.11 eV wider.", "The band gap is indirect, from the zone-boundary point k = (0, 0, 0.5) to the zone-boundary point k = (0.5, 0.5, 0). Both edges of the gap belong to the majority spin. The least direct gap within one spin lies at the zone-boundary point k = (0, 0, 0.5). r²SCAN puts the filled 5f levels of plutonium too high and the empty ones too low, so the real gap may be much wider than r²SCAN's, as it was by 1.5 to 2 eV in our tests of three dioxides. Here k is in the reciprocal axes of the conventional cell."]}, "run_times": {"relaxation_and_ground_state": ["The learned potential PET-OMat, first guess at the structure, which DFT may not use (9 atoms): 6 s on 4 vCPUs (AMD EPYC).", "r²SCAN+rVV10 single point, 8 runs (9 atoms): from 19 s (48 k-points, light settings) to 76 s (30 k-points, spin-polarised) on 4 vCPUs (Intel Xeon), summing to 6.7 min.", "r²SCAN+rVV10 single point, 25 runs (spin-polarised): from 15 s (18 atoms, 25 k-points, light settings) to 87 s (18 atoms, 24 k-points, light settings) on 16 vCPUs, summing to 17 min.", "r²SCAN+rVV10 relaxation, 4 runs (spin-polarised): from 47 s (9 atoms, 64 k-points, 2 steps) to 3.3 min (18 atoms, 18 k-points, 11 steps) on 16 vCPUs (Intel Xeon), summing to 7.2 min.", "r²SCAN+rVV10 single point with band energies, 4 runs (9 atoms, spin-polarised): from 29 s (48 k-points, bands at 15 k-points) to 46 s (144 k-points, bands at 150 k-points) on 16 vCPUs (Intel Xeon), summing to 2.6 min.", "r²SCAN+rVV10+SOC single point with band energies (9 atoms, 48 k-points, bands at 15 k-points): 96 s on 16 vCPUs (Intel Xeon).", "Together these used 8.1 vCPU-hours."]}}